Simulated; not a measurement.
{"formula": "SrCO3", "space_group": "R-3c", "property": "orbital make-up of the electronic states", "method": {"name": "r²SCAN, with Löwdin's projections of the states", "program": "our DFT code", "known_error": "In our tests on 61 crystals, our DFT code and VASP agreed within 0.05 eV on a centre and 1 point on a share nine times in ten, but another choice of orbitals often changes a share by 10 to 60% of itself, and typically moves a centre by 0.1 eV, or by 0.3 for an early metal's d and 0.7 for a metal's p."}, "notes": ["Our DFT code projects the states on free atoms' orbitals, made orthogonal by Löwdin's method, and our own script averages over energy, so counts and shares are approximate.", "A shell's centre is the mean energy of the middle 80% of its filled states, over all its element's atoms, and its marks are the means around their 10% and 90% points. Its count includes its share of the bonds, so a formally empty shell has one too.", "What a shell has below the lowest energy that is counted, as in the 2s bands of N, O and F, is left out, so its count can be short.", "Energies are from the valence-band top, and states are counted down to −12 eV. A shell may have gaps between its marks, so its centre is a mean and needn't be a level. Weight in a distant band can pull a mark far out, and the centre too.", "The shares of the highest filled and the lowest empty state are means over any states that are degenerate with them. Those within 0.3 eV can differ, since a flatter band nearby can outweigh that state.", "The empty d shell of Sr is projected on for the shares, and not for the counts.", "The d shell of Sr is wide enough to take in part of the neighbours' states, so its weight in the filled states can be too high.", "The remaining notes are on the crystal's structure and ground state.", "The gap in r²SCAN is typically 20 to 30% too narrow, by our tests."], "caution": "Some of these results are doubtful; see the notes after them.", "structure": {"cell": {"a": 5.205, "c": 18.419}, "sites": [["Sr", "6b", 0, 0, 0], ["C", "6a", 0, 0, 0.25], ["O", "18e", 0.2473, 0, 0.25]], "relaxed_in": "r²SCAN", "starting_structure": "a calculated one from the Materials Project"}, "values": {"filled_shells": {"C 2p": {"electrons_per_atom": 1.4, "centre_eV": -5.79, "lower_mark_eV": -6.1, "upper_mark_eV": -5.5}, "O 2p": {"electrons_per_atom": 4.9, "centre_eV": -2.94, "lower_mark_eV": -6.6, "upper_mark_eV": -0.5}}, "shares_within_0.3_eV_of_the_valence_band_top_percent": {"O 2p": 96, "Sr 4d": 2, "the rest": 1}, "shares_within_0.3_eV_of_the_conduction_band_bottom_percent": {"C 2p": 11, "Sr 4d": 9, "O 2p": 5, "the rest": 74}, "shares_of_the_highest_filled_state_percent": {"O 2p": 99, "the rest": 1}, "shares_of_the_lowest_empty_state_percent": {"Sr 4d": 2, "the rest": 98}}, "ground_state": {"method": "r²SCAN", "program": "our DFT code", "energy_above_hull_meV_per_atom": 53, "magnetic_order": "none"}, "notes_on_the_results": {"notes": ["The rest of the states lies in shells that aren't named, such as most elements' outer s, or in no orbital, as between the atoms. At the conduction-band bottom it is so large that the named shells are a poor description. Most metals' empty p shells aren't projected on, so their neighbours' counts and shares take in part of that weight.", "The remaining notes are on the crystal's structure and ground state.", "The crystal lies 53 meV per atom above another structure of this formula, a measured one (COD 9008198) in space group Pnma."]}, "run_times": {"this_property": ["Our DFT code, r²SCAN single point with density of states, 2 runs (10 atoms, 6×6×6 k-mesh, 13×13×13 k-mesh for the density of states): 10 to 15 s each on 16 vCPUs (Intel Xeon).", "Of these, the runs added for the analysis of the shells (methods run: r²SCAN) used 2.7 vCPU-minutes.", "Of these, the runs added for the analysis of the band edges (methods run: r²SCAN) used 4.0 vCPU-minutes.", "A calculation may also rest on runs that weren't added for it."]}}